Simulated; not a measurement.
{"formula": "Cs3Sc2PuTe6", "space_group": "C2/m", "property": "refractive index and optical absorption", "method": {"name": "r²SCAN+rVV10 by independent particles, moved to HSE06's gap, without excitons, local fields, phonons or spin–orbit coupling", "program": "dft", "known_error": "We have no test on magnets, and in our tests on 54 other crystals with direct gaps over 1.2 eV, it missed the refractive index measured below the gap by 3% on average."}, "notes": ["In a magnet one shift for all transitions is crude, and those within an ion's own shell, which colour many such crystals, are missing. Its magnetic order, with its orbitals, has less symmetry than the given structure, and so adds to any difference between polarisations. Domains, or warmth, would average that part out. With Pu, spin–orbit coupling could lower the edge by anything from almost nothing to about 1.2 eV, and no value from this spectrum is corrected for that. If p, d or f levels of Pu and Te form a band edge, spin–orbit coupling mixes them, which can brighten a weak or forbidden transition, though not one that parity forbids, and can shrink the spread between polarisations. r²SCAN+rVV10 misplaces the f levels of Pu, so the transitions from or to them are unreliable.", "Spin–orbit coupling, which is left out, splits a partly filled f shell, and may change the gap and this spectrum markedly.", "The onsets share the error of HSE06's gap. We have no test on such magnets, and in our tests on four magnetic dioxides of actinides HSE06 missed the measured gap by 0.3 eV on average.", "The remaining notes are on the crystal's structure and ground state.", "A partly filled 5f shell has several states in r²SCAN, and a calculation can end in one that is up to 0.1 eV per atom above the lowest, with another gap and another ranking of the magnetic orders.", "With moments on an open 5f shell, the gap in r²SCAN+rVV10 was typically one to two thirds of HSE06's in our tests, both without spin–orbit coupling, which may narrow them.", "r²SCAN+rVV10 can choose the wrong magnetic order, or give one to a crystal that really has none."], "caution": "Some of these results are doubtful; see the notes after them.", "structure": {"cell": {"a": 7.655, "b": 13.283, "c": 9.158, "beta": 106.22}, "sites": [["Cs", "2a", 0, 0, 0], ["Cs", "4g", 0, 0.339, 0], ["Sc", "4h", 0, 0.1673, 0.5], ["Pu", "2d", 0, 0.5, 0.5], ["Te", "4i", 0.2113, 0, 0.6834], ["Te", "8j", 0.237, 0.325, 0.6861]], "relaxed_in": "r²SCAN+rVV10", "starting_structure": "a calculated one from the Alexandria database"}, "values": {"refractive_index_at_long_wavelengths": 2.53, "electronic_permittivity": 6.38, "refractive_index_at_589_nm": 2.79, "refractive_index_at_589_nm_by_polarisation": {"nearly perpendicular to the ab plane": 2.62, "at 30° from a": 2.79, "at 30° from b": 2.94}, "birefringence_at_long_wavelengths": 0.189, "birefringence_at_589_nm": 0.329, "abbe_number": null, "onset_of_direct_absorption_at_1_per_μm_eV": 2.01, "onset_above_band_gap_eV": 0.34, "onset_of_direct_absorption_at_10_per_μm_eV": 2.59, "direct_absorption_at_589_nm_per_μm": 2.0, "efficiency_of_an_ideal_solar_cell_0.5_μm_thick_by_direct_absorption_percent": 16.8}, "ground_state": {"method": "r²SCAN+rVV10", "program": "dft", "energy_above_hull_meV_per_atom": 9, "magnetic_order": "antiferromagnetic"}, "notes_on_the_results": {"notes": ["Every transition is moved up by 0.86 eV, which makes the least direct gap 1.77 eV, as in HSE06. The band gap in HSE06 is 1.67 eV, and without phonons nothing is absorbed between the two.", "The transition across r²SCAN+rVV10's least direct gap is forbidden or nearly so: its Kane energy 2|p|²/m is under 0.01 eV. The first transition at that point whose mean Kane energy is 1 eV or more lies 0.86 eV higher.", "Some polarisation reaches 1 per μm at 2.00 eV, and at 2.38 eV all of them do, a spread of 0.38 eV. The first polarisation lies at 29° from a and the last perpendicular to the ab plane, 90° apart. In between, the strongest absorption falls back to 0.69 per μm, at 2.16 eV.", "Up to 9 eV, the mean ε₂, smoothed by 0.1 eV, has peaks of 6.7 at 3.4 eV, 6.6 at 4.6 eV and 7.3 at 7.1 eV.", "Light of 589 nm lies above the direct gap, so the index there is the real part of a complex one, which we haven't tested and which can change fast with the wavelength. The mean index rises by 0.5023 from 656 to 486 nm, for an Abbe number of 3.6, which doesn't count, since the crystal absorbs at or near those wavelengths.", "Sunlight (AM1.5G) offers 23.4 mA/cm² above the band gap of 1.67 eV, of which a film 500 nm thick on a mirror, with no reflection at its front, absorbs 13.5 by direct transitions. With only the radiative loss of a perfect absorber with that gap, a film's efficiency would be 16.8%.", "The remaining notes are on the crystal's structure and ground state.", "The ground state's moments on plutonium are the spins alone, without the orbital moments that spin–orbit coupling brings. The real moments on plutonium, and their order, may be quite different, or they may vanish.", "In its magnetic order, a distortion strains the crystal by up to 0.2%, which is averaged out in the structure that is given.", "The ground state's band edges weren't searched for again with spin–orbit coupling, so its gap with that may be too wide."]}, "run_times": {"this_property": ["HSE06 single point with band energies, 2 runs (24 atoms, 8 k-points, bands at 8 k-points, spin-polarised): 33 to 46 min each on 32 vCPUs (Intel Xeon).", "PBEsol+U single point, with its SCF unconverged (24 atoms, 4 k-points, spin-polarised): 3.9 min on 4 vCPUs (Intel Xeon).", "PBEsol+U single point, 2 runs (24 atoms, 4 k-points, spin-polarised): 50 s to 11 min each on 4 vCPUs (Intel Xeon).", "PBEsol+U search for the lowest filling of the orbitals (24 atoms, 4 k-points, spin-polarised, light settings): 13 min on 4 vCPUs (Intel Xeon).", "r²SCAN+rVV10 single point with independent-particle optics, 2 runs (24 atoms, 60 k-points, spin-polarised): 9.1 min (1 k-point for the optics, 85 empty bands) and 2.7 h (194 empty bands, k·p interpolation between the k-points) on 16 vCPUs (Intel Xeon).", "Together these used 90 vCPU-hours."]}}